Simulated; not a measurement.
{"formula": "Ba3ZnNb2O9", "space_group": "P-3m1", "property": "quasiparticle band gap", "method": {"name": "G₀W₀ from r²SCAN with the DFT code's correction for the incomplete basis and the self-energy's off-diagonal terms, without phonons or spin–orbit coupling, but for the values that name the coupling", "program": "The DFT code, with the basis correction and the off-diagonal terms from", "known_error": "In our tests on 8 compounds of Zn, G₀W₀ from r²SCAN with the basis correction and the self-energy's diagonal alone missed 4 measured band gaps by 0.3 eV on average (by 11% in the median) and by 0.6 at worst, and was too wide in 3 and too narrow in 1. It lay from 0.13 eV below to 1.20 eV above the 4 measured optical gaps, which excitons can lower, and differed from them by 18% in the median. Spin–orbit coupling was included in those tests. This record also has the off-diagonal terms, which usually narrow the gaps of Zn's oxides. With them and with spin–orbit coupling, in 3 compounds of Zn, G₀W₀ from r²SCAN missed 3 measured band gaps by 0.2 eV on average (by 9% in the median) and by 0.3 at worst, and was too wide in 2 and too narrow in 1."}, "notes": ["For the gap with spin–orbit coupling, each band edge is moved as the coupling moves it in r²SCAN.", "Excitons absorb light below this gap: by some tens of meV in a covalent semiconductor, by up to several tenths of an eV in an oxide, and by 1 to 4 eV where molecular ions or separate groups, such as NO₂⁻ or VO₄³⁻, hold them."], "structure": {"cell": {"a": 5.789, "c": 7.11}, "sites": [["Ba", "1a", 0, 0, 0], ["Ba", "2d", "1/3", "2/3", 0.3352], ["Zn", "1b", 0, 0, 0.5], ["Nb", "2d", "1/3", "2/3", 0.8227], ["O", "3e", 0.5, 0, 0], ["O", "6i", 0.1722, 0.8278, 0.6757]], "relaxed_in": "r²SCAN", "starting_structure": "a calculated one from the Materials Project"}, "values": {"band_gap_eV": 4.55, "gap_type": "indirect", "valence_top_at": "A", "conduction_bottom_at": "Γ", "least_direct_gap_eV": 4.82, "least_direct_gap_at": "A", "numerical_error_eV": 0.25, "quasiparticle_weight_at_valence_top": 0.75, "quasiparticle_weight_at_conduction_bottom": 0.8, "gap_between_the_same_states_in_r²SCAN_eV": 3.4, "gap_between_the_same_states_with_bare_exchange_eV": null, "band_gap_with_spin_orbit_eV": 4.53, "least_direct_gap_with_spin_orbit_eV": 4.79}, "ground_state": {"method": "r²SCAN", "program": "dft", "energy_above_hull_meV_per_atom": 0, "band_gap_eV": 3.36, "magnetic_order": "none"}, "notes_on_the_results": {"notes": ["On 36 k-points, with the screening and the empty bands cut off at 100 eV, G₀W₀'s gap is an unconverged 4.46 eV between the two states that form the edges with the basis correction, but before the bands mix. Extrapolating the mesh, from 18 and 36 points, changes that by 0.00 eV. The DFT code's own correction for the incomplete basis, taken from two further runs on that finer mesh, one without it and one with it and with the program's own choice of bands and screening cutoff, changes it by +0.15 eV. The self-energy's off-diagonal terms, which let the bands mix, are from one more run on that mesh, and change the gap by −0.06 eV. An edge lies between the mesh's points, where the correction is interpolated. The numerical error is about ±0.25 eV, mostly from the basis. The basis's share of that error isn't measured for this crystal, but is taken as 40% of the correction, and at least 0.25 eV. That of the mixing isn't estimated, and is left out.", "An edge lies at a k-point that only the coarser mesh has, so the gap with bare exchange isn't given.", "Where r²SCAN mixes Zn's filled 3d levels into the valence top, the off-diagonal terms can undo part of that and raise the top, though no second code has checked by how much.", "The weights Z, the gaps between the same states and any remark on the bands' order are for the states before they mix.", "The compact d levels of Zn converge very slowly with the basis in GW, so where they form a band edge, the gap rests on the DFT code's correction for that basis, and may be off by a few tenths of an eV. Its accuracy isn't established for Zn, where the error may be larger.", "The quasiparticle equation is linearised, but for the off-diagonal terms' effect, which is the difference between its roots with and without them. The weights Z are from the runs without the basis correction.", "The DFT code gives the quasiparticle levels and their correction for the basis, and our own scripts extrapolate them in k-points and interpolate them onto a denser mesh of k-points."]}, "run_times": {"this_property": ["G₀W₀@r²SCAN quasiparticle energies with their ground state (15 atoms, 18 k-points, 530 bands, 100 eV screening cutoff): 25 s on 4 vCPUs (AMD EPYC).", "G₀W₀@r²SCAN quasiparticle energies with their ground state (15 atoms, 36 k-points, 530 bands, 100 eV screening cutoff): 15 s on 16 vCPUs (AMD EPYC).", "r²SCAN single point with band energies (15 atoms, 4×4×4 k-mesh, bands at 7 k-points): 8 s on 4 vCPUs (AMD EPYC).", "G₀W₀@r²SCAN quasiparticle energies without the basis correction, with their ground state (15 atoms, 36 k-points, 530 bands, 100 eV screening cutoff): 1.9 min on 4 vCPUs (Intel Xeon).", "G₀W₀@r²SCAN quasiparticle energies with the basis correction, with their ground state (15 atoms, 36 k-points, 355 bands, 100 eV screening cutoff): 2.4 min on 4 vCPUs (Intel Xeon).", "G₀W₀@r²SCAN quasiparticle energies with the basis correction and off-diagonal terms, with their ground state (15 atoms, 36 k-points, 355 bands, 100 eV screening cutoff): 48 s on 4 vCPUs (Intel Xeon).", "r²SCAN+SOC single point with band energies (15 atoms, 4×4×4 k-mesh, with a search for the band edges over many further k-points): 10 s on 16 vCPUs (AMD EPYC).", "Together these used 29 vCPU-minutes."]}}